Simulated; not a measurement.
{"formula": "Li5Sn2", "space_group": "R-3m", "property": "electric field gradients and quadrupole couplings", "method": {"name": "r²SCAN", "program": "dft", "known_error": "In our tests on 74 crystals, 83 quadrupole couplings of various elements lay typically 10% from the measured ones, and within 25% four times in five, though small ones can be far off."}, "notes": ["The gradients are for atoms at rest. Vzz is the tensor's principal value of largest size. A coupling is the size of eQVzz/h, for the isotope's tabulated quadrupole moment Q (Stone, IAEA, INDC(NDS)-0833, 2021). A site's number counts its element's sites in the structure's order.", "Spin–orbit coupling is left out, which can move the gradients at and beside Sn. In our tests it moved some heavy elements' by next to nothing, and Bi's in Bi₂Se₃ by over half."], "caution": "Some of these results are doubtful; see the notes after them.", "structure": {"cell": {"a": 4.713, "c": 19.692}, "sites": [["Li", "3a", 0, 0, 0], ["Li", "6c", 0, 0, 0.1455], ["Li", "6c", 0, 0, 0.2865], ["Sn", "6c", 0, 0, 0.4269]], "relaxed_in": "r²SCAN", "starting_structure": "a measured one from the Crystallography Open Database"}, "values": {"sites": {"Li1": {"Vzz_1e21_V_per_m2": -0.03}, "Li2": {"Vzz_1e21_V_per_m2": 0.02}, "Li3": {"Vzz_1e21_V_per_m2": 0.06, "asymmetry": 0.0, "Vzz_axis": "along c (along its bonds to Li and Sn)", "isotope": "7Li", "quadrupole_coupling_size_MHz": 0.061, "highest_NQR_line_MHz": 0.03}, "Sn": {"Vzz_1e21_V_per_m2": 11.5, "asymmetry": 0.0}}}, "ground_state": {"method": "r²SCAN", "program": "dft", "energy_above_hull_meV_per_atom": 0, "magnetic_order": "none"}, "notes_on_the_results": {"notes": ["At Sn, a coarser mesh of k-points may change the gradient by up to a quarter, or by 0.04 × 10²¹ V/m² where it is small.", "At Li1 the asymmetry comes out as 0.00, with Vzz along c (towards a neighbouring Li), and 7Li's coupling and highest NQR line as 0.032 and 0.016 MHz. Only Vzz is given as a value, and it shows only that the gradient is near zero, since in a metal so small a one may be mostly the k-mesh's noise.", "At Li2 the asymmetry comes out as 0.00, with Vzz along c (towards a neighbouring Li), and 7Li's coupling and highest NQR line as 0.017 and 0.008 MHz. Only Vzz is given as a value, and it shows only that the gradient is near zero, since in a metal so small a one may be mostly the k-mesh's noise."]}, "run_times": {"this_property": ["r²SCAN single point with electric field gradients (7 atoms, 4,000 k-points): 7 s on 16 vCPUs (AMD EPYC).", "r²SCAN single point with electric field gradients (7 atoms, 1,568 k-points): 10 s on 4 vCPUs (AMD EPYC).", "Together these used 2.5 vCPU-minutes."]}}